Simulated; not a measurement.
{"step": "CH3CH2CH* → CH3CH2C* + H*", "face": "δ-Ni₂Si(100)", "about": "Part of a network of reactions for the thermal atomic layer deposition of Ni2Si on itself. The slab was cut from the crystal at rev-vdW-DF2's lattice (a = 5.016, b = 3.715, c = 7.040 Å), and is 6.9 Å thick, with its lowest 44% of atoms held and Ni outermost. In rev-vdW-DF2 it had the lowest surface energy, by only 1 to 3%, of 57 endings of 9 low-index faces that aren't polar, each in its smallest cell, at chemical potentials midway between those of the film's equilibria with its two neighbouring solids. In rev-vdW-DF2's tests of this slab with Cl, CO and an adatom, a finer k-mesh than the energies' moved an energy of adsorption by up to 0.007 eV (0.5%), a wider cell (where the site was the same) by 0.009 eV (0.7%), and more held layers by 0.07 eV (5.0%), where the percentages are of those energies' mean size. The film is taken to be this form of the crystal, though it may grow in another, or be amorphous.", "method": "Plane-wave PAW DFT in our DFT code. rev-vdW-DF2 made the structures and vibrations, from starts that learned potentials proposed, and r²SCAN+rVV10, optB88-vdW and RPBE are single points on those structures. optB88-vdW is close kin to rev-vdW-DF2, so their agreement shows little, and RPBE has no dispersion, so it binds large fragments too weakly. A star marks what is adsorbed. Each fragment is alone in its cell on a clean face, where a film that grows is crowded and rough. Energies are electronic, with no zero-point energy unless they say so. The slab is Ni48Si24, with its lowest 32 atoms held, in a cell of 1.05 nm² by 25 Å, with a dipole correction. Its k-mesh is 2×2 shifted for structures and 3×3 for energies, which are extrapolated from a Gaussian smearing of 0.2 eV. Each energy had a search for lower electronic states. rev-vdW-DF2's also tested for a magnet, and the other methods have spin only where it found one. Wavenumbers are with the slab held still, so by the reduced mass the stretch of a bond to one of its atoms is too low, by up to about half where that atom is much the lighter. Reactants and products are each at their lowest found, and apart, from runs that aren't among those timed here. Atoms count as bonded within 1.22 times the sum of their covalent radii plus 0.1 Å, and hollows of different stacking aren't told apart.", "search": "The learned potential PET-MAD began 18 scans and 40 guesses with the bonds half made, and refined the lowest, which it also tried at 24 other places. Another learned potential climbed from 32 copies of the lowest tops. DFT tried 3 of the lowest paths, and a lower one may exist. Moves between sites and conformers are taken to be faster than the step. One calculator jumped between all these structures, which is the likely cause of any warning on its trajectory's energy.", "known_errors": ["Against 15 barriers of small molecules on Ru, Rh, Ir and NiAl, derived from measurements (three are those of functionals that match molecular beams, one of them RPBE), the mean absolute error was 0.41 eV (46% of the mean size) in rev-vdW-DF2, 0.50 (55%) in r²SCAN+rVV10, 0.35 (39%) in optB88-vdW and 0.16 (18%) in RPBE. On average rev-vdW-DF2 put the 7 from the gas 0.56 eV (77%) too low, the 5 splittings on the surface 0.29 eV (31%) too low and the 3 recombinations 0.28 eV (22%) too high. In rev-vdW-DF2, 29 differences between them of over 0.2 eV (0.87 on average) were 58% off, and 86% had the right sign. So rev-vdW-DF2 missed our pass mark (0.2 eV and 25%, with differences under 50% off and 85% right in sign). RPBE met it. Trends between faces are barely tested. No measured case had a halogen, a precursor or a large ligand, or was on Mo or a silicide.", "A random 162 steps were searched again on PET-MAD alone, about three times as hard and from another seed. In rev-vdW-DF2 its top was over 0.1 eV lower (about 14% of a typical barrier) in 24, and that much higher in 11. Only 10 of the lower ones were converged saddles that lead to the products, and those were at most 0.5 eV lower.", "As a test of the program alone, VASP made r²SCAN+rVV10 single points on the same structures for 1099 steps of smaller fragments without spin. Its barriers differed from our DFT code's by a mean 0.004 eV (0.6% of their mean size), and by at most 0.03."], "outcome": "The top is a saddle that was converged on DFT's forces, with a negative curvature along its mode. DFT relaxations from its two sides gave the structures before and after it. Those could stop at 0.05 eV/Å, so either may be a shelf and no true minimum.", "top_above_the_reactants_eV": {"rev-vdW-DF2": 0.69, "r²SCAN+rVV10": 0.64, "optB88-vdW": 0.8, "RPBE": 0.82, "range": "0.18 eV, 24% of their mean size (0.16 eV without RPBE)"}, "reaction_energy_eV": {"rev-vdW-DF2": 0.21, "r²SCAN+rVV10": 0.03, "optB88-vdW": 0.41, "RPBE": 0.42, "range": "0.39 eV, 146% of their mean size (0.38 eV without RPBE)", "signs": "too near zero to tell"}, "rates": {"about": "By transition-state theory, at kT/h over the highest in free energy of the top and the two sides, with no tunnelling, diffusion or count of equivalent paths. Where two fragments meet, a constant is per site, and is to be multiplied by both coverages. The adsorbate's atoms vibrate harmonically on a rigid slab, with imaginary modes and those under 50 cm⁻¹ raised to that, which understates the entropy of what is loosely bound.", "°C": [200, 300, 400], "forward": {"rev-vdW-DF2_zero_point_change_to_the_top_eV": -0.16, "rev-vdW-DF2_prefactor_over_the_top_at_300_°C_per_s": "3.8e+12", "log10_rate_constant_per_s": {"rev-vdW-DF2": [6.9, 7.9, 8.7], "r²SCAN+rVV10": [7.3, 8.3, 9.0], "optB88-vdW": [5.6, 6.9, 7.8], "RPBE": [5.5, 6.8, 7.7], "range": [1.8, 1.5, 1.3], "range_without_RPBE": [1.7, 1.4, 1.2]}}, "backward": {"rev-vdW-DF2_zero_point_change_to_the_top_eV": 0.0, "rev-vdW-DF2_prefactor_over_the_top_at_300_°C_per_s": "9.8e+12", "log10_rate_constant_per_s": {"rev-vdW-DF2": [7.9, 8.9, 9.5], "r²SCAN+rVV10": [6.5, 7.7, 8.5], "optB88-vdW": [8.8, 9.6, 10.2], "RPBE": [8.8, 9.6, 10.1], "range": [2.3, 1.9, 1.7], "range_without_RPBE": [2.3, 1.9, 1.7]}}}, "in_rev-vdW-DF2": {"apart": {"CH3CH2CH*": "C to 1 Ni and 1 Si", "CH3CH2C*": "C to 3 Ni and 1 Si; C to 1 Ni; H to 1 Ni", "H*": "H to 2 Ni"}, "along_the_path": {"before": {"eV_against_the_top_on_the_structures_mesh": -0.36, "parting_C1–H2_Å": 1.17, "bonded": "C to 2 Ni and 1 Si; H to 1 Ni"}, "top": {"eV_against_the_top_on_the_structures_mesh": 0.0, "parting_C1–H2_Å": 1.73, "bonded": "C to 2 Ni and 1 Si; H to 1 Ni"}, "after": {"eV_against_the_top_on_the_structures_mesh": -0.1, "parting_C1–H2_Å": 2.42, "bonded": "C to 2 Ni and 1 Si; H to 1 Ni"}}, "at_the_top": {"bonds_to_the_slab_Å": {"C1–Ni(s)": [1.88, 1.95], "C1–Si(s)": [1.93], "H2–Ni(s)": [1.49]}, "own_bonds_Å": {"C1–C3": 1.5, "C3–H4": 1.1, "C3–H5": 1.1, "C3–C6": 1.53, "C6–H7": 1.1, "C6–H8": 1.1, "C6–H9": 1.12}, "bader_charge_e": -0.82, "bader_charges_e": {"C1": -0.85, "H2": -0.08, "C3": 0.07, "H4": 0.02, "H5": 0.02, "C6": 0.02, "H7": 0.01, "H8": 0.01, "H9": -0.04}, "work_function_eV": {"clean": 4.95, "with_it": 4.56}, "d_band_centre_of_the_bonded_atoms_when_clean_eV": -1.48, "largest_move_of_a_slab_atom_Å": 0.29, "wavenumbers_cm-1": "568i 81 98 196 215 295 352 383 433 556 765 910 999 1039 1097 1205 1261 1323 1390 1408 1422 1949 2701 2906 2942 2971 3022", "structure_Å": "C1 0.00 0.00 0.88; H2 -1.49 -0.57 1.56; C3 0.75 -0.12 2.18; H4 0.28 0.52 2.94; H5 1.77 0.25 2.03; C6 0.79 -1.56 2.70; H7 -0.22 -1.96 2.86; H8 1.37 -1.64 3.64; H9 1.31 -2.22 1.95; Si(s) 0.65 -0.76 -0.77; Ni(s) 0.05 1.47 -0.40; Ni(s) -1.70 -0.29 0.12"}}, "run_times": ["a search for a fragment's poses with the learned potential PET-MAD (81 atoms): 484 s on 16 vCPUs (AMD EPYC).", "a search for a step's saddles with the learned potential PET-MAD (81 atoms): 903 s on 16 vCPUs (Intel Xeon).", "rev-vdW-DF2 search for a saddle and its ends in our DFT code, with the learned potential PET-MAD choosing the steps (81 atoms): 1,468 s on 16 vCPUs (Intel Xeon).", "rev-vdW-DF2 relaxation of a slab in our DFT code (72 atoms): 23 s on 16 vCPUs (AMD EPYC).", "rev-vdW-DF2 single point on a slab in our DFT code, with a search for lower electronic states, 3 runs (72 to 81 atoms): 17 to 321 s each on 16 vCPUs (AMD EPYC).", "r²SCAN+rVV10 single point on a slab in our DFT code, with a search for lower electronic states, 2 runs (72 to 81 atoms): 100 to 142 s each on 16 vCPUs (AMD EPYC).", "optB88-vdW single point on a slab in our DFT code, with a search for lower electronic states, 2 runs (72 to 81 atoms): 37 to 39 s each on 16 vCPUs (AMD EPYC).", "RPBE single point on a slab in our DFT code, with a search for lower electronic states, 2 runs (72 to 81 atoms): 30 to 40 s each on 16 vCPUs (AMD EPYC).", "searches for saddles and their ends with a learned potential, and not DFT (81 atoms): 19 s on one shared H100.", "rev-vdW-DF2 force constants of an adsorbate by finite differences in our DFT code, 2 runs (81 atoms): 391 to 440 s each on 16 vCPUs (AMD EPYC)."]}